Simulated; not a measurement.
{"formula": "TiFeIrSn", "space_group": "F-43m", "property": "Mössbauer parameters", "of": {"nucleus": "119Sn"}, "method": {"name": "r²SCAN", "program": "dft", "known_error": "In our tests its isomer shifts missed 27 measured ones by 0.12 mm/s on average, and its splittings were typically a quarter off, and too large for tin(II)."}, "notes": ["The parameters are for atoms at rest. Velocities are for the γ ray of 23.87 keV. The splitting has the sign of eQVzz, for the excited level's tabulated quadrupole moment Q of −132 mb (Stone, IAEA, INDC(NDS)-0833, 2021).", "The hyperfine field rests on the calculated magnetic order, leaves out its orbital and dipolar parts, and isn't given as a value. At Sb in Pd₂MnSb it was 15% too large (Phys. Rev. C 13, OSTI 7362589).", "The isomer shift is against CaSnO₃ or SnO₂, from the density at the nucleus by a straight line that is fitted to the measured shifts of 27 sites. How well it ranks similar crystals hasn't been tested.", "Spin–orbit coupling is left out, which can move the gradients at and beside Ir and Sn. In our tests it moved some heavy elements' by next to nothing, and Bi's in Bi₂Se₃ by over half.", "The gradients are those of the magnetic state, whose order, uneven filling of the orbitals or slight distortion can give a site a gradient or an asymmetry that the structure's symmetry forbids.", "The remaining notes are on the crystal's structure and ground state.", "r²SCAN puts the magnetic metals Cr, Fe and Co too low in energy beside many of their compounds, so one that has been made can seem unstable, most of all where that element is among its competing phases.", "r²SCAN can give a metal moments that are too large, or that the real one lacks, and can choose the wrong order."], "caution": "The crystal's structure or ground state is in some doubt; see the notes after the results.", "structure": {"cell": {"a": 6.244}, "sites": [["Ti", "4a", 0, 0, 0], ["Fe", "4c", 0.25, 0.25, 0.25], ["Ir", "4d", 0.75, 0.75, 0.75], ["Sn", "4b", 0.5, 0.5, 0.5]], "relaxed_in": "r²SCAN", "starting_structure": "a calculated one from the Open Quantum Materials Database"}, "values": {"sites": {"Sn": {"isomer_shift_mm_per_s": 1.12, "quadrupole_splitting_mm_per_s": -0.08, "Vzz_1e21_V_per_m2": 0.95, "asymmetry": 0, "Vzz_axis": "along ⟨100⟩", "contact_hyperfine_field_T": null}}}, "ground_state": {"method": "r²SCAN", "program": "dft", "energy_above_hull_meV_per_atom": 106, "magnetic_order": "antiferromagnetic"}, "notes_on_the_results": {"notes": ["At Sn the calculation gives a contact hyperfine field of zero.", "By Löwdin's projections, Sn's valence shell holds 1.33 s and 3.22 p electrons, of which the p orbital along the axis of Vzz holds 1.07 electrons, and the two across it 1.07 each on average. These counts move charge from anions to cations, so they compare only between sites with like neighbours, and to about 0.03 electron. In our tests an imbalance of under 0.2 electron followed the gradient poorly. In a few test crystals an s electron was worth about +3.6 mm/s of shift, and a p electron −0.4.", "The structure's symmetry would allow no gradient at Sn, but the magnetic order, or a distortion too slight to be shown, breaks that symmetry.", "The remaining notes are on the crystal's structure and ground state.", "In its magnetic order, a distortion strains the crystal by up to 0.9%, which is averaged out in the structure that is given."]}, "run_times": {"this_property": ["r²SCAN single point with electric field gradients, 2 runs (8 atoms, spin-polarised): 17 s (1,400 k-points) and 51 s (3,042 k-points) on 16 vCPUs (AMD EPYC).", "r²SCAN single point (8 atoms, 720 k-points, spin-polarised): 2.6 min on 4 vCPUs (Intel Xeon).", "Together these used 29 vCPU-minutes."]}}